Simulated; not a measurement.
{"formula": "Sr5Sn2Bi6", "space_group": "Pbam", "property": "Mössbauer parameters", "of": {"nucleus": "119Sn"}, "method": {"name": "r²SCAN+rVV10", "program": "dft", "known_error": "In our tests its isomer shifts missed 27 measured ones by 0.12 mm/s on average, and its splittings were typically a quarter off, and too large for tin(II)."}, "notes": ["The parameters are for atoms at rest. Velocities are for the γ ray of 23.87 keV. The splitting has the sign of eQVzz, for the excited level's tabulated quadrupole moment Q of −132 mb (Stone, IAEA, INDC(NDS)-0833, 2021).", "The isomer shift is against CaSnO₃ or SnO₂, from the density at the nucleus by a straight line that is fitted to the measured shifts of 27 sites. How well it ranks similar crystals hasn't been tested.", "Spin–orbit coupling is left out, which can move the gradients at and beside Sn and Bi. In our tests it moved some heavy elements' by next to nothing, and Bi's in Bi₂Se₃ by over half."], "caution": "The crystal's structure or ground state is in some doubt; see the notes after the results.", "structure": {"cell": {"a": 13.485, "b": 14.906, "c": 4.666}, "sites": [["Sr", "2a", 0, 0, 0], ["Sr", "4g", 0.1303, 0.2476, 0], ["Sr", "4g", 0.1413, 0.5622, 0], ["Sn", "4h", 0.2112, 0.89, 0.5], ["Bi", "4g", 0.1204, 0.7955, 0], ["Bi", "4h", 0.068, 0.4026, 0.5], ["Bi", "4h", 0.1664, 0.0828, 0.5]], "relaxed_in": "r²SCAN+rVV10", "starting_structure": "a guess, made by putting other elements into another crystal's structure, and relaxing or resizing it with learned potentials"}, "values": {"sites": {"Sn": {"isomer_shift_mm_per_s": 2.09, "quadrupole_splitting_mm_per_s": 0.18, "Vzz_1e21_V_per_m2": -2.16, "asymmetry": 0.1, "Vzz_axis": "at 43° to its shortest bond (to Bi)"}}}, "ground_state": {"method": "r²SCAN+rVV10", "program": "dft", "energy_above_hull_meV_per_atom": 0, "magnetic_order": "none"}, "notes_on_the_results": {"notes": ["By Löwdin's projections, Sn's valence shell holds 1.41 s and 2.46 p electrons, of which the p orbital along the axis of Vzz holds 0.84 electrons, and the two across it 0.81 each on average. These counts move charge from anions to cations, so they compare only between sites with like neighbours, and to about 0.03 electron. In our tests an imbalance of under 0.2 electron followed the gradient poorly. In a few test crystals an s electron was worth about +3.6 mm/s of shift, and a p electron −0.4.", "The remaining notes are on the crystal's structure and ground state.", "The ground state's bands, in r²SCAN+rVV10, touch or overlap only slightly, and that functional can close a real gap.", "Spin–orbit coupling takes the ground state's density of states at the Fermi level from 0.04 to 0.11 per eV per atom."]}, "run_times": {"this_property": ["r²SCAN+rVV10 single point with electric field gradients, 2 runs (26 atoms): 55 s (81 k-points) and 61 s (108 k-points) on 16 vCPUs (Intel Xeon).", "r²SCAN+rVV10 single point (26 atoms, 108 k-points): 92 s on 16 vCPUs (Intel Xeon).", "Together these used 55 vCPU-minutes."]}}